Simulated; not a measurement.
{"molecule": "BHEt2", "what": "How diethylborane ionises, takes up an electron and breaks into ions, in the gas", "formula": "C4H11B", "ligands": {"Et": "ethyl"}, "about": "Each species is calculated as one molecule in vacuum, in its lowest form found. Molecules are chosen to fill series, and some have never been made.", "series": ["The ions of MHEt2, in the gas", "The ions of BEt2X, in the gas", "The ions of BHX2, in the gas", "The ions of BH₃₋ₙEtₙ, in the gas", "The ions of BHEtₙ, in the gas", "Ions by the loss of H from MHEt2, in the gas", "Ions by the loss of X from BEt2X, in the gas", "Ions by the loss of H from BHX2, in the gas", "Ions by the loss of H from BH₃₋ₙEtₙ, in the gas", "Ions by the loss of H from BHEtₙ, in the gas", "Ions by the loss of Et from MHEt2, in the gas", "Ions by the loss of Et from BEt2X, in the gas", "Ions by the loss of X from BHX2, in the gas", "Ions by the loss of Et from BH₃₋ₙEtₙ, in the gas"], "method": {"program": "PySCF 2.15.1, with density fitting. Our own code converges most of its orbitals, by direct minimisation, moves the atoms, and does some of its sums in a faster order.", "structures": "Relaxed in ωB97X-D3(BJ) and def2-TZVP (def2-SVP on C and H past 12 atoms), with core potentials beyond Kr, and with diffuse s and p functions for an anion. Differences of its forces gave the harmonic vibrations. Hirshfeld's charges and spins rest on spherical, spin-restricted Hartree–Fock atoms in their ground configurations, with fractional fillings.", "search": "A neutral's shapes, conformers and spins were searched with the learned potential OrbMol-v2, and then with DFT. Each ion was relaxed in its likely spins, first in def2-SVP, from the neutral's structure, from forms that the potential proposed and, with up to 8 atoms, from stretched and bent ones. It's the lowest form that any start reached, even if its bonds changed. Other isomers weren't searched for, and may lie lower.", "energies": "Differences of single points on those structures, with all electrons and scalar relativity (X2C), in x2c-TZVPPall with diffuse s, p and d functions (on H, x2c-TZVPall with a diffuse s). Each electronic state is the lowest found in ωB97X-D3(BJ), and the other methods start from it. Open shells are unrestricted, and so is a singlet where that was found to lower it. The main method is ωB97M-V, whose VV10 term is added after convergence, and B2GP-PLYP is a double hybrid. Each species has the spin that is lowest in ωB97M-V, unless all three other functionals put another lower. PBE0, and r²SCAN more so, tend to spread a hole or an extra electron too widely, which makes such ions too stable. An anion counts only if it holds its electron, in ωB97M-V and at its own structure, since the energy of one that doesn't depends on the basis.", "CCSD(T)": "On BHandHLYP's determinant of the same state, in x2c-QZVPPall with diffuse s to f functions (on H, x2c-TZVPPall with diffuse s and p). The empty orbitals are cut to the natural ones with fillings over about 10⁻⁴, and MP2 adds the rest. The valence is correlated, with the outer core of groups 1 to 12 and the filled d shell of groups 13 and 14. It isn't extrapolated to a complete basis.", "shared_terms": "Every method's value includes the same spin–orbit shift, from two-component X2C with Boettger's screening, in a split-valence basis, with 30% exact and 70% non-collinear Slater exchange, whose spin part is scaled where a transition metal's spin would otherwise change. In tests that scaling itself lowered a state by up to 0.14 eV (2% of an ionisation energy), and which states had it isn't recorded. The shift can also miss much of a degenerate level's lowering, which matters most in small radicals of heavy metals. Adiabatic values and thresholds are for 0 K, with the same unscaled zero-point energies. Vertical ones have none. An affinity is positive where the anion lies below the neutral.", "neutrals_whose_search_was_refined_in_PBE0-D3(BJ)_in_dft": ["BHEt2", "BEt2", "BHEt", "C2H5"]}, "checks_against_measurements": ["On 58 measured vertical ionisation energies of main-group molecules (all closed-shell, and mostly halides, hydrides and organics), ωB97M-V is off by a mean of 0.14 eV (1.3%), which passes the limit of 3% that was set beforehand, as do its trends. Its mean signed error is -0.7%, and its largest is 0.64 eV. Its differences between related molecules are 8% off, and 123 of the 123 that are clearly not zero have the right sign. The other methods' mean errors are PBE0-D3(BJ) 2.6% on 58, r²SCAN-D4 3.9% on 58, B2GP-PLYP-D3(BJ) 1.5% on 58, CCSD(T) 0.8% on 57.", "On 34 measured adiabatic ionisation energies of main-group molecules (mostly small hydrides, halides and alkyls, and none of Ga, In, Sn or Zn), ωB97M-V is off by a mean of 0.16 eV (1.6%), which passes the limit of 3% that was set beforehand, as do its trends. Its mean signed error is -1.5%, and its largest is 0.49 eV. Its differences between related molecules are 6% off, and 62 of the 63 that are clearly not zero have the right sign. The other methods' mean errors are PBE0-D3(BJ) 2.0% on 52, r²SCAN-D4 2.6% on 52, B2GP-PLYP-D3(BJ) 1.4% on 52, CCSD(T) 0.7% on 52. Cases that ωB97M-V was probably fitted to don't count for it.", "On 16 measured thresholds of dissociative ionisation (of halomethanes, three hydrides and three carbonyls), ωB97M-V is off by a mean of 0.25 eV (2.1%), which passes the limit of 3% that was set beforehand, as do its trends. It had no case like this one, so this counts as unchecked.", "Vertical affinities and the other thresholds have no check of their own."], "check_of_the_search": "120 of these molecules, of up to 25 atoms, were drawn at random and calculated again from other starts, with twice the search. Of 63 main-group ones, 59 kept their ionisation energies and adiabatic affinity within 0.05 eV (about 0.5% of an ionisation energy), and in 1 a value changed by over 0.2 eV or only one search found the ion. Of 57 with a transition metal, 54 kept their ionisation energies and adiabatic affinity within 0.05 eV (about 0.5% of an ionisation energy), and in none a value changed by over 0.2 eV or only one search found the ion.", "check_in_a_second_code": "Psi4 1.11 repeated ωB97M-V's single points for 56 small molecules drawn at random, from its own first guess and with no search for the electronic state. Of 99 adiabatic ionisation energies and affinities, 88 agree within 0.02 eV (about 0.2% of an ionisation energy, or 1% of an affinity), and 9 differ by over 0.1 eV. In 8 of those Psi4's total energies are the higher, as they would be if it stopped in a higher state. The median difference is 0.3 meV. ", "doubts": ["Some of these results are doubtful; see the notes after them."], "ionisation": {"vertical_ionisation_energy": {"eV": {"ωB97M-V": 10.49, "PBE0-D3(BJ)": 10.17, "r²SCAN-D4": 9.91, "B2GP-PLYP-D3(BJ)": 10.47, "CCSD(T)": 10.66}, "agreement": "They agree on its sign, and span 0.75 eV (7% of ωB97M-V's).", "of_which_eV": {"spin–orbit": 0.0}}, "adiabatic_ionisation_energy": {"eV": {"ωB97M-V": 9.57, "PBE0-D3(BJ)": 9.33, "r²SCAN-D4": 9.16, "B2GP-PLYP-D3(BJ)": 9.54, "CCSD(T)": 9.69}, "agreement": "They agree on its sign, and span 0.53 eV (6% of ωB97M-V's).", "of_which_eV": {"zero-point": -0.11, "spin–orbit": 0.0}}, "the_ion's_relaxation_from_the_neutral's_structure_in_ωB97M-V_eV": -0.81, "the_orbital_that_is_emptied_in_ωB97M-V": {"percent_on": {"C 2p": 60, "H 1s": 21, "B 2p": 16}, "rms_radius_Å": 2.0, "without_that_electron_it_is_a": "doublet"}}, "attachment": {"notes": ["At the neutral's structure, BHEt2⁻ isn't bound in these calculations, so no vertical affinity is given.", "No form of BHEt2⁻ was found that holds its electron and lies less than 1 eV above BHEt2, in ωB97X-D3(BJ) and without zero-point energy."]}, "breaking": {"a_threshold_is": "The least energy that an electron has to bring, for two parts at rest in their lowest forms. An ion can appear later than that, since no barrier or rate of breaking is calculated, and attachment happens only at the molecule's resonances, which aren't calculated either. A negative threshold means that the step gives out energy. To break a bond into neutrals or an ion pair, an electron usually has to excite the molecule first, which can take several eV more than the energy given. Only the breaks that are listed were calculated, and another, such as one within a ligand or the loss of H2 or HX, may need less.", "breaks": [{"parts": [{"species": "BEt2", "name": "diethylboron", "spins": {"BEt2": "doublet", "BEt2⁺": "singlet", "BEt2⁻": "singlet"}, "in_ωB97M-V_eV": {"adiabatic ionisation energy": 5.74, "adiabatic electron affinity": 0.28}}, {"species": "H", "name": "hydrogen atom", "spins": {"H": "doublet", "H⁺": "singlet", "H⁻": "singlet"}, "in_ωB97M-V_eV": {"adiabatic ionisation energy": 13.45, "adiabatic electron affinity": 0.76}}], "thresholds": [{"bond dissociation energy at 0 K": "BHEt2 → BEt2 + H", "eV": {"ωB97M-V": 4.45, "PBE0-D3(BJ)": 4.21, "r²SCAN-D4": 4.19, "B2GP-PLYP-D3(BJ)": 4.33, "CCSD(T)": 4.41}, "agreement": "They agree on its sign, and span 0.26 eV (6% of ωB97M-V's).", "of_which_eV": {"zero-point": -0.29, "spin–orbit": 0.0}}, {"dissociative ionisation": "e⁻ + BHEt2 → BEt2⁺ + H + 2 e⁻", "eV": {"ωB97M-V": 10.19, "PBE0-D3(BJ)": 10.13, "r²SCAN-D4": 10.16, "B2GP-PLYP-D3(BJ)": 10.17, "CCSD(T)": 10.34}, "agreement": "They agree on its sign, and span 0.21 eV (2% of ωB97M-V's).", "of_which_eV": {"zero-point": -0.27, "spin–orbit": 0.0}, "dissociation_energy_of_BHEt2⁺_into_these_in_ωB97M-V_eV": 0.63}, {"dissociative ionisation": "e⁻ + BHEt2 → BEt2 + H⁺ + 2 e⁻", "eV": {"ωB97M-V": 17.9, "PBE0-D3(BJ)": 17.85, "r²SCAN-D4": 17.8, "B2GP-PLYP-D3(BJ)": 17.91, "CCSD(T)": 18.01}, "agreement": "They agree on its sign, and span 0.21 eV (1% of ωB97M-V's).", "of_which_eV": {"zero-point": -0.29, "spin–orbit": 0.0}, "dissociation_energy_of_BHEt2⁺_into_these_in_ωB97M-V_eV": 8.34}, {"dissociative attachment": "e⁻ + BHEt2 → BEt2⁻ + H", "eV": {"ωB97M-V": 4.17, "PBE0-D3(BJ)": 4.11, "r²SCAN-D4": 4.11, "B2GP-PLYP-D3(BJ)": 4.15, "CCSD(T)": 4.04}, "agreement": "They agree on its sign, and span 0.13 eV (3% of ωB97M-V's).", "of_which_eV": {"zero-point": -0.35, "spin–orbit": 0.0}}, {"dissociative attachment": "e⁻ + BHEt2 → BEt2 + H⁻", "eV": {"ωB97M-V": 3.69, "PBE0-D3(BJ)": 3.63, "r²SCAN-D4": 3.51, "B2GP-PLYP-D3(BJ)": 3.82, "CCSD(T)": 3.69}, "agreement": "They agree on its sign, and span 0.31 eV (8% of ωB97M-V's).", "of_which_eV": {"zero-point": -0.29, "spin–orbit": 0.0}}, {"ion pair": "e⁻ + BHEt2 → BEt2⁺ + H⁻ + e⁻", "eV": {"ωB97M-V": 9.43, "PBE0-D3(BJ)": 9.55, "r²SCAN-D4": 9.48, "B2GP-PLYP-D3(BJ)": 9.66, "CCSD(T)": 9.62}, "agreement": "They agree on its sign, and span 0.23 eV (2% of ωB97M-V's).", "of_which_eV": {"zero-point": -0.27, "spin–orbit": 0.0}}]}, {"parts": [{"species": "BHEt", "name": "ethylhydridoboron", "spins": {"BHEt": "doublet", "BHEt⁺": "singlet", "BHEt⁻": "singlet"}, "in_ωB97M-V_eV": {"adiabatic ionisation energy": 6.72, "adiabatic electron affinity": 0.19}}, {"species": "C2H5", "name": "ethyl radical", "spins": {"C2H5": "doublet", "C2H5⁺": "singlet", "C2H5⁻": "singlet"}, "in_ωB97M-V_eV": {"adiabatic ionisation energy": 7.99, "adiabatic electron affinity": -0.24}}], "thresholds": [{"bond dissociation energy at 0 K": "BHEt2 → BHEt + C2H5", "eV": {"ωB97M-V": 4.34, "PBE0-D3(BJ)": 4.15, "r²SCAN-D4": 3.94, "B2GP-PLYP-D3(BJ)": 4.19, "CCSD(T)": 4.28}, "agreement": "They agree on its sign, and span 0.40 eV (9% of ωB97M-V's).", "of_which_eV": {"zero-point": -0.26, "spin–orbit": 0.0}}, {"dissociative ionisation": "e⁻ + BHEt2 → BHEt⁺ + C2H5 + 2 e⁻", "eV": {"ωB97M-V": 11.07, "PBE0-D3(BJ)": 11.08, "r²SCAN-D4": 10.93, "B2GP-PLYP-D3(BJ)": 10.99, "CCSD(T)": 11.14}, "agreement": "They agree on its sign, and span 0.21 eV (2% of ωB97M-V's).", "of_which_eV": {"zero-point": -0.23, "spin–orbit": 0.0}, "dissociation_energy_of_BHEt2⁺_into_these_in_ωB97M-V_eV": 1.5}, {"dissociative ionisation": "e⁻ + BHEt2 → BHEt + C2H5⁺ + 2 e⁻", "eV": {"ωB97M-V": 12.34, "PBE0-D3(BJ)": 12.32, "r²SCAN-D4": 12.23, "B2GP-PLYP-D3(BJ)": 12.27, "CCSD(T)": 12.37}, "agreement": "They agree on its sign, and span 0.14 eV (1% of ωB97M-V's).", "of_which_eV": {"zero-point": -0.22, "spin–orbit": 0.0}, "dissociation_energy_of_BHEt2⁺_into_these_in_ωB97M-V_eV": 2.77}, {"dissociative attachment": "e⁻ + BHEt2 → BHEt⁻ + C2H5", "eV": {"ωB97M-V": 4.15, "PBE0-D3(BJ)": 4.13, "r²SCAN-D4": 3.96, "B2GP-PLYP-D3(BJ)": 4.15, "CCSD(T)": 4.05}, "agreement": "They agree on its sign, and span 0.19 eV (5% of ωB97M-V's).", "of_which_eV": {"zero-point": -0.31, "spin–orbit": 0.0}}, {"dissociative attachment": "e⁻ + BHEt2 → BHEt + C2H5⁻", "eV": {"ωB97M-V": 4.59, "PBE0-D3(BJ)": 4.54, "r²SCAN-D4": 4.38, "B2GP-PLYP-D3(BJ)": 4.52, "CCSD(T)": 4.5}, "agreement": "They agree on its sign, and span 0.21 eV (5% of ωB97M-V's).", "of_which_eV": {"zero-point": -0.3, "spin–orbit": 0.0}}, {"ion pair": "e⁻ + BHEt2 → BHEt⁺ + C2H5⁻ + e⁻", "eV": {"ωB97M-V": 11.31, "PBE0-D3(BJ)": 11.47, "r²SCAN-D4": 11.37, "B2GP-PLYP-D3(BJ)": 11.33, "CCSD(T)": 11.37}, "agreement": "They agree on its sign, and span 0.16 eV (1% of ωB97M-V's).", "of_which_eV": {"zero-point": -0.26, "spin–orbit": 0.0}}]}], "notes": ["In ωB97M-V the lowest dissociative ionisation here is e⁻ + BHEt2 → BEt2⁺ + H + 2 e⁻, at 10.19 eV. It's the lowest in the other methods too.", "In ωB97M-V the lowest dissociative attachment here is e⁻ + BHEt2 → BEt2 + H⁻, at 3.69 eV. It's the lowest in the other methods too."]}, "structures": [{"species": "BHEt2", "spin": "singlet", "in_ωB97X-D3(BJ)": {"parts": [{"part": "B", "count": 1, "Hirshfeld_charge_e": 0.18}, {"part": "H", "count": 1, "distances_Å": {"B–H": 1.209}, "Hirshfeld_charge_e": -0.07}, {"part": "Et", "count": 2, "distances_Å": {"B–C": 1.57}, "Hirshfeld_charge_e": -0.05}], "angles_degrees": {"C–B–C": [123], "C–B–H": [117, 120]}, "zero_point_energy_eV": 3.892, "atoms_Å": "B 0.000 0.000 0.000; H 1.055 0.566 0.167; C -2.277 -0.877 1.061; C -0.935 -0.166 1.250; H -2.912 -0.350 0.331; H -2.846 -0.945 2.003; H -2.139 -1.904 0.686; H -0.330 -0.672 2.030; H -1.084 0.846 1.677; C 0.623 -0.287 -2.555; C -0.374 -0.545 -1.422; H 0.781 0.793 -2.704; H 0.286 -0.710 -3.515; H 1.606 -0.727 -2.323; H -1.376 -0.146 -1.679; H -0.565 -1.631 -1.306"}}, {"species": "BHEt2⁺", "spin": "doublet", "⟨S²⟩_in_ωB97M-V": 0.75, "starts_relaxed": {"by the learned potential": 26, "by DFT": 3}, "in_ωB97X-D3(BJ)": {"parts": [{"part": "B", "count": 1, "Hirshfeld_charge_e": 0.3, "Hirshfeld_spin": 0.19}, {"part": "H", "count": 1, "distances_Å": {"B–H": 1.184}, "Hirshfeld_charge_e": 0.0, "Hirshfeld_spin": 0.01}, {"part": "Et", "count": 1, "distances_Å": {"B–C": 1.571}, "Hirshfeld_charge_e": 0.31, "Hirshfeld_spin": 0.32}, {"part": "Et", "count": 1, "distances_Å": {"B–C": 1.658}, "Hirshfeld_charge_e": 0.4, "Hirshfeld_spin": 0.48}], "angles_degrees": {"C–B–C": [110], "C–B–H": [122, 129]}, "zero_point_energy_eV": 3.786, "atoms_Å": "B 0.000 0.000 0.000; H 1.132 0.264 0.225; C -2.708 -0.117 0.648; C -1.257 0.201 0.920; H -3.084 0.430 -0.229; H -3.321 0.189 1.510; H -2.864 -1.196 0.505; H -0.842 -0.346 1.800; H -1.070 1.292 1.076; C -0.097 0.449 -2.427; C -0.472 -0.648 -1.451; H -0.814 1.283 -2.422; H -0.155 -0.020 -3.431; H 0.927 0.828 -2.298; H -1.504 -1.004 -1.519; H 0.246 -1.495 -1.369"}}], "notes_on_the_results": {"doubts": ["The methods disagree on the spin of BHEt⁻: the triplet is lower in r²SCAN-D4, by up to 0.13 eV. The relaxed BHEt⁻ is taken as the singlet in every method."]}, "run_times": ["ωB97X-D3(BJ) relaxations of a neutral species, with its vibrations, and its single points in four functionals and with spin–orbit coupling, and its ions at that structure, its Hartree–Fock orbitals and its dipole in small fields, in PySCF, 5 runs (1 to 16 atoms): 6 to 541 s each on 4 vCPUs (AMD EPYC).", "CCSD(T) in a quadruple-zeta basis, in PySCF, 9 runs (15 to 16 atoms): 107 to 957 s each on 8 vCPUs (AMD EPYC, Intel Xeon).", "search over the ions' shapes, conformers and spins, with the learned potential OrbMol-v2, 4 runs (7 to 16 atoms): 38 to 95 s each on 4 vCPUs (AMD EPYC, Intel Xeon).", "ωB97X-D3(BJ) relaxations of a cation, with its vibrations, and its single points in four functionals and with spin–orbit coupling, in PySCF, 5 runs (1 to 16 atoms): 4 to 645 s each on 4 vCPUs (AMD EPYC).", "ωB97X-D3(BJ) relaxations of an anion, in PySCF (16 atoms): 150 s on 4 vCPUs (AMD EPYC).", "ωB97X-D3(BJ) relaxations of an anion, with its vibrations, and its single points in four functionals and with spin–orbit coupling, in PySCF, 4 runs (1 to 15 atoms): 4 to 561 s each on 4 vCPUs (AMD EPYC, Intel Xeon).", "CCSD(T) in a quadruple-zeta basis, in PySCF, 9 runs (1 to 9 atoms): 4 to 81 s each on 4 vCPUs (AMD EPYC, Intel Xeon)."]}